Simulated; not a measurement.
{"formula": "K2Mg2AsP", "space_group": "P4mm", "property": "point defect", "of": {"defect": "O on As's site"}, "method": {"name": "HSE06 supercell at one k-point, with the atoms held where r²SCAN+rVV10 left them after a search in PBEsol, and corrected for its size", "program": "VASP 6.6.1, with our DFT code for the band gap and the permittivities, and pydefect 0.10.1 for the correction"}, "notes": ["Charges from +1 to −1 were calculated, in a supercell of 48 atoms whose images lie 11.8 Å apart. There, at one mean-value k-point, away from Γ, VASP relaxed ten defect structures with PBEsol, and then, with r²SCAN+rVV10, the best at each charge that the defect held. A relaxation stops, often at its first step in the second functional, once it is predicted to gain under 4 meV more in the first or 8 meV in the second, and that gain is counted. One that runs out of steps may have up to 50 meV left. The size correction (after Kumagai and Oba) uses a static permittivity of 8.2 to 11.2 by axis.", "Only the nearest neighbours are listed, so longer bonds may be left out.", "The remaining notes are on the crystal's structure and ground state.", "The gap in r²SCAN+rVV10 is typically 20 to 30% too narrow, by our tests."], "structure": {"cell": {"a": 4.481, "c": 7.607}, "sites": [["K", "1a", 0, 0, 0], ["K", "1b", 0.5, 0.5, 0.2791], ["Mg", "2c", 0.5, 0, 0.645], ["As", "1a", 0, 0, 0.4495], ["P", "1b", 0.5, 0.5, 0.8278]], "relaxed_in": "r²SCAN+rVV10", "starting_structure": "a calculated one from the Open Quantum Materials Database"}, "values": {"host_band_gap_eV": 2.27, "stable_charges": [1, 0], "transition_levels": [{"charges": "+1/0", "above_valence_band_eV": 1.74, "below_conduction_band_eV": 0.53}]}, "ground_state": {"method": "r²SCAN+rVV10", "program": "our DFT code", "energy_above_hull_meV_per_atom": 2, "magnetic_order": "none"}, "notes_on_the_results": {"notes": ["VASP then ran HSE06 on three of the defect's structures and on the perfect cell, with the atoms held. Those are the states that were stable in r²SCAN or might become so, and the hybrid hasn't tested any other charge. The valence-band top is the perfect cell's highest level, moved by r²SCAN's step from its k-point to the true top, and the gap of 2.3 eV is HSE06's by our DFT code.", "As the Fermi level rises through the gap, the defect's charge goes from +1 to 0. (+1/0) lies 1.74 eV above the valence-band top and 0.53 eV below the conduction-band bottom. No negative state was found to be stable in the gap (though the crossing (0/−1) lies only 0.20 eV inside the conduction band).", "Counting from the valence-band top, the study from r²SCAN+rVV10's energies, in the same gap, has (+1/0) at 1.67 eV.", "At a charge of +1, it has 4 Mg at 2.11 Å and 1 K at 3.08 Å, where As had 4 Mg at 2.69 Å and 5 K at 3.42 Å (of which 5 K are now 4.19 to 4.78 Å away), and lies 1.2 Å off the site. At a charge of 0, with one unpaired electron and 70% of the atoms' spin on five K and one O, it has 4 Mg at 2.08 Å and 1 K at 2.86 Å, where As had 4 Mg at 2.69 Å and 5 K at 3.42 Å (of which 5 K are now 4.25 to 4.96 Å away), and lies 1.4 Å off the site."], "on_the_method": {"known_error": "Twenty donors' levels were 0.13 eV from measured ones on average, but the eight deeper than 0.1 eV were 0.3 off and the worst 1.2."}}, "run_times": {"this_property": ["Our DFT code, r²SCAN single point, 2 runs (6 atoms): 7 s (75 k-points) and 12 s (294 k-points) on 4 vCPUs (Intel Xeon).", "Our DFT code, r²SCAN single point with band energies, 3 runs (6 atoms): from 5 s (128 k-points, bands at 4 k-points) to 18 s (75 k-points, bands at 64 k-points) on 4 vCPUs, summing to 29 s.", "Our DFT code, HSE06 single point with band energies (6 atoms, 75 k-points, bands at 2 k-points): 14 s on 16 vCPUs (AMD EPYC).", "Our DFT code, r²SCAN DFPT Γ-point phonons, permittivity and Born charges with their ground state (6 atoms, 100 k-points, further k-points of its own for the field's response): 39 s on 4 vCPUs (AMD EPYC).", "pydefect, finite-size charge corrections, 11 runs: 2 to 3 s each on 4 vCPUs (AMD EPYC), summing to 25 s.", "Its runs, timed or not, include those on the perfect crystal, and the semilocal search for the defect's structures."]}}